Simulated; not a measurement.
{"formula": "YPO4", "space_group": "I4_1/amd", "property": "the optical frequencies, with the atoms that move in each", "method": {"name": "lattice dynamics at Γ, starting from the crystal as relaxed in BEEF-vdW", "program": "VASP 6.6.1", "run_in": "BEEF-vdW", "as_run": ["VASP calculated the vibrations at Γ from displacements in BEEF-vdW, for the relaxed crystal."], "in_general": "The harmonic frequencies at the zone centre of the primitive cell are calculated in the ground state's own method and magnetic order, for a metal or an insulator. They leave out the longitudinal shift, anharmonicity and the rest of the zone, so they can't show that a crystal is stable. Against 15 or more crystals' measurements, r²SCAN's and HSE06's highest frequency was typically 2 or 3% off, more if soft. Our DFT code gives the force constants, or VASP the forces on displaced atoms, from which our own scripts take them. The scripts impose the crystal's symmetry and the acoustic sum rule, and find the modes."}, "notes": ["VASP calculated the vibrations at Γ from displacements in BEEF-vdW, for the relaxed crystal."], "structure": {"origin_choice": 2, "cell": {"a": 6.985, "c": 6.071}, "sites": [["Y", "4a", 0, 0.75, 0.125], ["P", "4b", 0, 0.25, 0.375], ["O", "16h", 0, 0.0765, 0.2154]], "relaxed_in": "BEEF-vdW", "starting_structure": "a measured one from the Crystallography Open Database"}, "values": {"lowest_optical_vibration_at_Γ_in_cm⁻¹": 120, "highest_vibration_at_Γ_without_the_longitudinal_shift_in_cm⁻¹": 1007}, "notes_on_the_results": {"notes": ["Optical vibrations at Γ in cm⁻¹, each with the element that has the largest share of its kinetic energy: 120 (100% O), 152 (×2, 46% O), 173 (86% Y), 196 (×2, 54% Y), 204 (×2, 49% Y), 224 (100% O), 272 (×2, 72% O), 281 (49% Y), 296 (62% O), 317 (100% O), 320 (×2, 96% O), 402 (100% O), 468 (100% O), 499 (×2, 73% O), 534 (100% O), 555 (×2, 79% O), 610 (66% O), 630 (71% O), 934 (100% O), 939 (×2, 58% O), 946 (100% O), 971 (×2, 58% O), 1005 (59% O), 1007 (54% O). In a polar crystal these are the transverse frequencies.", "Each element's frequency in cm⁻¹, if one of its atoms moved in every primitive cell, all in step, with the other atoms held, as a root mean square over sites and directions: Y 192, P 704 and O 567. The root mean square of all the frequencies at Γ, with the three acoustic ones as zero, is 550 cm⁻¹."]}, "run_times": {"this_calculation": ["VASP, BEEF-vdW forces in one displaced cell for Γ phonons, 12 runs (12 atoms, 4×4×4 k-mesh): 91 s to 2.4 min each on 16 vCPUs, summing to 24 min."]}}